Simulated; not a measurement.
{"formula": "CaC2O4", "space_group": "Pmna", "property": "Raman spectrum", "method": {"name": "harmonic modes at Γ, from force constants, Born charges and Raman tensors by perturbation theory in r²SCAN, with Placzek's formula for a powder's areas at 532 nm and 300 K, off resonance", "program": "The DFT code, with our own scripts for the modes, their symmetries and their areas", "known_error": "In our tests on 40 insulators, half of 110 measured Raman lines were met within 1.4%, and nine in ten within 7%; the line of largest area was the one that is measured strongest in 8 of 10 crystals (whose spectra we took from memory), and no efficiency was set against a measured one."}, "notes": ["Strongest means of largest area. Widths aren't calculated, and a narrow line may stand taller.", "Only a few kinds of bond are examined in naming a mode's motion, so it may also stretch others.", "The remaining notes are on the crystal's structure and ground state.", "The gap in r²SCAN is typically 20 to 30% too narrow, by our tests."], "caution": "Some of these results are doubtful; see the notes after them.", "values": {"lines_allowed_by_symmetry": 42, "strongest_line_cm-1": 1467, "strongest_line_percent_of_area": 15, "strongest_line_efficiency_1e-9_per_cm_per_sr": 27, "total_efficiency_1e-9_per_cm_per_sr": 180, "lines": [{"frequency_cm-1": 62, "symmetry": "B1g", "area_percent_of_strongest": 3, "kinetic_energy_and_motion": "O 89%; turns C₂O₄ groups"}, {"frequency_cm-1": 77, "symmetry": "B1g", "area_percent_of_strongest": 13, "kinetic_energy_and_motion": "O 88%; turns C₂O₄ groups"}, {"frequency_cm-1": 82, "symmetry": "B2g", "area_percent_of_strongest": 3, "kinetic_energy_and_motion": "O 91%; turns C₂O₄ groups"}, {"frequency_cm-1": 103, "symmetry": "B2g", "area_percent_of_strongest": 65, "kinetic_energy_and_motion": "O 90%; turns C₂O₄ groups"}, {"frequency_cm-1": 131, "symmetry": "B1g", "area_percent_of_strongest": 1, "kinetic_energy_and_motion": "Ca 64%, O 34%"}, {"frequency_cm-1": 153, "symmetry": "B3g", "area_percent_of_strongest": 62, "kinetic_energy_and_motion": "O 91%; turns C₂O₄ groups"}, {"frequency_cm-1": 155, "symmetry": "Ag", "area_percent_of_strongest": 6, "kinetic_energy_and_motion": "O 71%, Ca 28%; turns C₂O₄ groups"}, {"frequency_cm-1": 185, "symmetry": "B3g", "area_percent_of_strongest": "<1", "kinetic_energy_and_motion": "Ca 50%, O 47%"}, {"frequency_cm-1": 198, "symmetry": "B1g", "area_percent_of_strongest": 72, "kinetic_energy_and_motion": "O 94%; turns C₂O₄ groups"}, {"frequency_cm-1": 199, "symmetry": "Ag", "area_percent_of_strongest": 36, "kinetic_energy_and_motion": "O 77%, Ca 19%; turns C₂O₄ groups"}, {"frequency_cm-1": 203, "symmetry": "B2g", "area_percent_of_strongest": "<1", "kinetic_energy_and_motion": "O 68%, Ca 27%; turns C₂O₄ groups"}, {"frequency_cm-1": 215, "symmetry": "B2g", "area_percent_of_strongest": 13, "kinetic_energy_and_motion": "Ca 53%, O 44%"}, {"frequency_cm-1": 253, "symmetry": "B3g", "area_percent_of_strongest": 4, "kinetic_energy_and_motion": "O 53%, Ca 44%"}, {"frequency_cm-1": 256, "symmetry": "Ag", "area_percent_of_strongest": 8, "kinetic_energy_and_motion": "Ca 79%, O 20%"}, {"frequency_cm-1": 267, "symmetry": "B2g", "area_percent_of_strongest": 15, "kinetic_energy_and_motion": "O 78%, Ca 17%; turns C₂O₄ groups"}, {"frequency_cm-1": 271, "symmetry": "B1g", "area_percent_of_strongest": 2, "kinetic_energy_and_motion": "O 66%, Ca 28%; turns C₂O₄ groups"}, {"frequency_cm-1": 276, "symmetry": "Ag", "area_percent_of_strongest": 9, "kinetic_energy_and_motion": "Ca 72%, O 27%"}, {"frequency_cm-1": 305, "symmetry": "B3g", "area_percent_of_strongest": 2, "kinetic_energy_and_motion": "Ca 94%"}, {"frequency_cm-1": 491, "symmetry": "B3g", "area_percent_of_strongest": 19, "kinetic_energy_and_motion": "O 88%; bends C₂O₄ groups"}, {"frequency_cm-1": 491, "symmetry": "Ag", "area_percent_of_strongest": 12, "kinetic_energy_and_motion": "O 88%; bends C₂O₄ groups"}, {"frequency_cm-1": 510, "symmetry": "Ag", "area_percent_of_strongest": 36, "kinetic_energy_and_motion": "O 90%; bends C₂O₄ groups"}, {"frequency_cm-1": 521, "symmetry": "B3g", "area_percent_of_strongest": "<1", "kinetic_energy_and_motion": "O 90%; bends C₂O₄ groups"}, {"frequency_cm-1": 602, "symmetry": "B1g", "area_percent_of_strongest": 1, "kinetic_energy_and_motion": "O 83%, C 16%; bends C₂O₄ groups"}, {"frequency_cm-1": 604, "symmetry": "B3g", "area_percent_of_strongest": 7, "kinetic_energy_and_motion": "O 82%, C 18%; bends C₂O₄ groups"}, {"frequency_cm-1": 604, "symmetry": "Ag", "area_percent_of_strongest": 5, "kinetic_energy_and_motion": "O 82%, C 18%; bends C₂O₄ groups"}, {"frequency_cm-1": 614, "symmetry": "B2g", "area_percent_of_strongest": 10, "kinetic_energy_and_motion": "O 82%, C 18%; bends C₂O₄ groups"}, {"frequency_cm-1": 856, "symmetry": "B1g", "area_percent_of_strongest": "<1", "kinetic_energy_and_motion": "C 89%; bends C₂O₄ groups"}, {"frequency_cm-1": 857, "symmetry": "B2g", "area_percent_of_strongest": "<1", "kinetic_energy_and_motion": "C 89%; bends C₂O₄ groups"}, {"frequency_cm-1": 862, "symmetry": "B1g", "area_percent_of_strongest": 4, "kinetic_energy_and_motion": "C 88%; bends C₂O₄ groups"}, {"frequency_cm-1": 862, "symmetry": "B2g", "area_percent_of_strongest": "<1", "kinetic_energy_and_motion": "C 88%; bends C₂O₄ groups"}, {"frequency_cm-1": 901, "symmetry": "B3g", "area_percent_of_strongest": "<1", "kinetic_energy_and_motion": "O 70%, C 30%; stretches C–C"}, {"frequency_cm-1": 903, "symmetry": "Ag", "area_percent_of_strongest": 30, "kinetic_energy_and_motion": "O 70%, C 30%; stretches C–C"}, {"frequency_cm-1": 904, "symmetry": "B3g", "area_percent_of_strongest": "<1", "kinetic_energy_and_motion": "O 71%, C 29%; stretches C–C"}, {"frequency_cm-1": 907, "symmetry": "Ag", "area_percent_of_strongest": 16, "kinetic_energy_and_motion": "O 71%, C 29%; stretches C–C"}, {"frequency_cm-1": 1457, "symmetry": "B3g", "area_percent_of_strongest": 14, "kinetic_energy_and_motion": "C 61%, O 39%; stretches C–O symmetrically"}, {"frequency_cm-1": 1458, "symmetry": "Ag", "area_percent_of_strongest": 43, "kinetic_energy_and_motion": "C 61%, O 39%; stretches C–O symmetrically"}, {"frequency_cm-1": 1465, "symmetry": "B3g", "area_percent_of_strongest": 3, "kinetic_energy_and_motion": "C 62%, O 38%; stretches C–O symmetrically"}, {"frequency_cm-1": 1467, "symmetry": "Ag", "area_percent_of_strongest": 100, "kinetic_energy_and_motion": "C 62%, O 38%; stretches C–O symmetrically"}, {"frequency_cm-1": 1625, "symmetry": "B1g", "area_percent_of_strongest": "<1", "kinetic_energy_and_motion": "C 76%, O 24%; stretches C–O antisymmetrically"}, {"frequency_cm-1": 1652, "symmetry": "B2g", "area_percent_of_strongest": 13, "kinetic_energy_and_motion": "C 75%, O 25%; stretches C–O antisymmetrically"}, {"frequency_cm-1": 1655, "symmetry": "B3g", "area_percent_of_strongest": 12, "kinetic_energy_and_motion": "C 74%, O 26%; stretches C–O antisymmetrically"}, {"frequency_cm-1": 1660, "symmetry": "Ag", "area_percent_of_strongest": 7, "kinetic_energy_and_motion": "C 74%, O 25%; stretches C–O antisymmetrically"}], "optical_modes_by_where_symmetry_allows_them": {"Raman": "12Ag + 9B1g + 9B2g + 12B3g", "infrared": "12B1u + 12B2u + 7B3u", "neither Raman nor infrared": "8Au"}, "mean_electronic_permittivity": 2.22}, "structure": {"cell": {"a": 7.375, "b": 6.198, "c": 9.56}, "sites": [["Ca", "4h", 0, 0.0911, 0.1797], ["C", "4e", 0.3943, 0, 0], ["C", "4h", 0, 0.4335, 0.9307], ["O", "4h", 0, 0.2311, 0.9459], ["O", "4h", 0, 0.4667, 0.182], ["O", "8i", 0.1815, 0.0502, 0.3872]], "relaxed_in": "r²SCAN", "starting_structure": "a calculated one from the Materials Project"}, "ground_state": {"method": "r²SCAN", "program": "dft", "energy_above_hull_meV_per_atom": 70, "magnetic_order": "none"}, "notes_on_the_results": {"notes": ["The line at 198 cm⁻¹ is 72% as strong as the strongest, so the calculation's error could make them change places.", "In the vibration at 1467 cm⁻¹, with the largest move of an atom taken as 0.1 Å, the first-order changes of length include +0.02 to +0.09 Å for C–O (1.24 to 1.26 Å long, and changing most at 1.25), −0.20 to −0.04 Å for C–C (1.56 Å long) and −0.04 to 0.00 Å for Ca–O (2.33 to 2.45 Å long, and changing most at 2.45).", "For the three strongest lines, the sites with at least 15% of the kinetic energy are: C1 (59%) and O3 (37%) in the Ag line at 1467 cm⁻¹; O1 (68%) and O3 (23%) in the B1g line at 198 cm⁻¹; O2 (86%) in the B2g line at 103 cm⁻¹. An element's sites are numbered in the structure's order.", "In its harmonic spectrum, by frozen waves, a mode at Γ or on the zone's boundary is too soft, beside the calculation's noise, to be sure of its frequency or that it's real.", "The remaining notes are on the crystal's structure and ground state.", "The crystal's relaxation began in space group P2/m with 28 atoms in the primitive cell, and ended within 0.03 Å of the higher symmetry of space group Pmna.", "Learned potentials relaxed some other structures of this formula and put them higher, and DFT didn't calculate them, so one may still be lower."]}, "run_times": {"this_property": ["r²SCAN DFPT Γ-point phonons, permittivity and Born charges with their ground state (28 atoms, 24 k-points): 17 min on 16 vCPUs (AMD EPYC).", "r²SCAN DFPT Raman tensors and χ⁽²⁾ with their ground state (28 atoms, 18 k-points, 32-point k-mesh for the field's response in a reduced basis): 14 min on 16 vCPUs (AMD EPYC).", "Together these used 8.4 vCPU-hours."]}}